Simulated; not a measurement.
{"defect": "a vacancy of O", "passivant": "Cl", "place": "0.6 Å into the amorphous Al₂O₃ from interface 1, amorphous Al₂O₃ under amorphous SiO₂", "stack": "amorphous Al₂O₃ on amorphous SiO₂", "series": ["the passivants of one O vacancy (at O128, a vacancy of O) in a stack of amorphous Al₂O₃ on amorphous SiO₂, by the passivant"], "model": "The clean cell has 235 atoms and is 11.0 × 11.0 Å in the plane. It repeats 11 Å of amorphous Al₂O₃ and 13 Å of amorphous SiO₂, with no vacuum. The periodic stack has 11 Å of amorphous Al₂O₃ and 13 Å of amorphous SiO₂, with two abrupt interfaces and no hydrogen. Both glasses were melted and quenched together, with walls to keep their cations from mixing, on the learned potential NEP89, and then annealed on the learned potential PET-MAD, while a restraint kept the layers from polarising along the normal. This one was chosen from 8 that r²SCAN relaxed, by their energies, gaps, built-in fields and odd coordinations. r²SCAN aged it by keeping whichever of 140 local disturbances lowered it, and relaxed its atoms and its period at a fixed area. It is one model of many possible local structures.", "method": "Plane-wave PAW DFT in our DFT code, with waves that fade out about a cutoff of 510 eV and end at 561, the one k-point (¼, ¼, ¼) and 0.01 eV of Gaussian smearing. The meta-GGA r²SCAN and the screened hybrid HSE06 each relaxed all the atoms, at a fixed lattice. The learned potential PET-MAD, which knows no charge, relaxed 44 starts of the bare defect and 48 with the passivant, and proposed their forms. Rough neutral single points, and then the relaxed states' orbitals, suggested which charges could be stable with the Fermi level between about -0.5 and 7.0 eV on HSE06's scale below. No charge past ±4 was tried, nor past ±2 in a cell that differs from the clean one only by an O atom or an added H. r²SCAN relaxed the likeliest forms, and any that were built by rule, with the charge +2, +1 or 0 when bare and +1, 0 or −1 with the passivant. In each charge that the bare defect or the passivated one held, it also relaxed any new form among the lowest two that another learned potential found from those forms and 32 or more distortions. For the bare and the passivated defect that search had two rounds, whose starts and forms are counted together, repeats included. The second had more and other distortions, and handed up to twice as many forms to r²SCAN. HSE06 relaxed the lowest of them, and further starts. Each charge's lowest state was then solved again with a free spin and a search for lower electronic states. A charge counts only if it stays at the defect, and its periodic images are removed by this study's own solution of Komsa and Pasquarello's model for layered dielectrics. The single points are only of the charges that HSE06 holds. So small a cell can't show a shallow level. A layer's band edges are calculated apart, in the same functional on a k-mesh, and lined up by the potential at its inner atoms. They are the bulk material's, and lack a thin layer's confinement, though a monolayer's are those of the lone sheet. A crystal's have r²SCAN's shift from spin–orbit coupling, which nothing else has, and a glass's lie in the tails of its bands. No energy has vibrations or temperature.", "known_errors": "Against 10 measured activation energies of H₂'s reaction with dangling bonds and of the H's loss, with zero-point terms, HSE06 was 0.35 eV off on average (16% of their size). That missed our marks, but beat predicting no change between like cases. The others' mean misses were: HISS 0.36 eV (17%), r²SCAN 0.39 eV (18%). At the Si and Ge of a channel, its barriers counted from H₂ in the gas were on average 0.33 eV too low (21%), and its energies to free an H atom 0.48 eV too high (18%). Some of the measured barriers count from H₂ dissolved in the oxide, which could move that first error by 0.1 eV (6%) either way. Those are all in Si, SiGe, SiC or SiO₂, and no other material's, passivant's or step's energy was checked. r²SCAN's anharmonic X–H stretches were on average 2.6% from 12 measured ones, some of them on free surfaces. That failed our check, as it did no better between like cases than predicting no change. Against 10 measured levels of dangling bonds at Si and SiC under SiO₂, HSE06 was 0.58 eV off on average (28% of the gap). That failed our check, as it did no better between like cases than predicting no change. On Si its +1/0 levels were on average 0.31 eV too low (28%), and its 0/−1 levels 0.13 eV too high (12%). On SiC those of a C adatom over a second-layer C, which may not be the measured centre, were 2.01 eV too high (62%). Against 46 measured levels of main-group defects in bulk crystals, placed in the middle of such stacks' channels, HSE06 gave a value for 43, and was 0.13 eV off on average (7% of the gap). That missed our marks, but beat predicting no change between like cases. Against 24 measured levels of transition metals placed likewise, HSE06 was 0.18 eV off on average (13% of the gap). That passed our check. Against 9 measured levels in insulators, which are less surely assigned, HSE06 gave a value for 7, and was 0.54 eV off on average (8% of the insulator's calculated gap), mostly too low. That missed our marks, but beat predicting no change between like cases. Against 36 measured valence offsets at insulators, HSE06 was 0.73 eV off on average (36% of their size), mostly too low. That missed our marks, but beat predicting no change between like cases. HSE06's isotropic hyperfine couplings were a median of 22% from 9 measured ones. That missed our marks, but beat predicting no change between like cases. A 4×4 k-mesh moved r²SCAN's formation energies of seven defects by up to 0.03 eV (about 1%) in a stack on Si that is 12 Å wide, and a Si vacancy's by 0.18 eV (about 5%) in one of 11 Å. The search for forms had one round unless the method says two, and it can miss a lower one, above all in a glass. After one round, a harder search put some charge over 0.1 eV lower in r²SCAN in 18 of 70 random defects, by 0.55 eV on average (19% of those formation energies) and up to 1.3. After two, a third round did so in 8 of 50 others, by 0.47 eV on average (23% of those formation energies) and up to 1.0. A state with fewer than two unpaired electrons had our DFT code's light search for lower electronic states, and its standard one lowered none of 180 such states. In 139 defects, VASP's r²SCAN levels on the same structures differed by 0.02 eV on average (0.8% of the first layer's HSE06 gap). In 73 cases drawn at random, a wider search from another seed found a passivated form over 0.1 eV lower in r²SCAN for 21, by up to 3.44 eV (74% of its binding energy). In 69 cases, VASP's r²SCAN binding energy on the same structures differed by 0.03 eV on average (0.5%).", "notes": ["Bare: In charge +2 and +1 the atoms ended in different forms in HSE06 and r²SCAN, so part of their difference is one of structure.", "Bare: No vacancy was annealed. An ionic glass can close up around an ionised one, so charge +2 may reach lower forms, which would raise its levels. In two bulk cells of amorphous IGZO, anneals gained 0.5 to 0.9 eV, though much of that may have been the glass's own ageing.", "With the passivant: In HSE06 these atoms have left their sites in the clean stack, by up to 2.7 Å: in charge 0 and −1, Cl236. The energies and levels of such a charge include that rearrangement.", "With the passivant: The defect may have further levels in its own layer's wider gap, since a charge whose orbital lies in the bands of amorphous Al₂O₃ can't be kept on it here.", "With the passivant: In charge 0 it lies 0.7 Å into the amorphous SiO₂ from interface 1, amorphous Al₂O₃ under amorphous SiO₂.", "With the passivant: In charge −1 it lies 0.8 Å into the amorphous SiO₂ from interface 1, amorphous Al₂O₃ under amorphous SiO₂."], "conventions": "Edges, levels and orbitals count from each functional's own valence edge of amorphous Al₂O₃, where that layer comes nearest to the bare defect. A built-in field makes that edge vary with depth, which moves any energy that changes the charge. A binding energy is what it takes to remove the passivant, and a reaction energy is negative where passivation gives energy off. An energy at an edge or at mid-gap has the Fermi level there in amorphous Al₂O₃, and each defect in its lowest held charge. Atoms keep their numbers in the clean stack, added ones follow those, and z runs across the layers. Each near atom is at its periodic image nearest the defect, so a bond may cross the cell's edge. An IAO charge is an atom's charge in our DFT code's intrinsic atomic orbitals.", "band_edges_eV": {"HSE06": {"amorphous Al₂O₃": {"valence": 0.0, "conduction": 5.44}, "amorphous SiO₂": {"valence": -0.52, "conduction": 6.95}}, "HISS": {"amorphous Al₂O₃": {"valence": 0.0, "conduction": 6.51}, "amorphous SiO₂": {"valence": -0.51, "conduction": 8.03}}, "TASK": {"amorphous Al₂O₃": {"valence": 0.0, "conduction": 6.12}, "amorphous SiO₂": {"valence": -0.52, "conduction": 7.97}}, "r²SCAN": {"amorphous Al₂O₃": {"valence": 0.0, "conduction": 4.37}, "amorphous SiO₂": {"valence": -0.51, "conduction": 5.85}}}, "binding_energy_eV": {"against a free Cl atom": {"with both in charge +1": {"HSE06": 4.15, "HISS": 4.25, "r²SCAN": 4.3}, "with both in charge 0": {"HSE06": 1.42, "HISS": 1.39, "r²SCAN": 1.8}, "at the valence edge": {"HSE06": 0.87, "HISS": 0.27}, "at mid-gap": {"HSE06": 3.45, "HISS": 3.52, "r²SCAN": 3.38}, "at the conduction edge": {"HSE06": 3.62, "HISS": 4.01, "r²SCAN": 3.72}}}, "reaction_energy_at_mid-gap_eV": {"exchanging atoms with Cl₂ molecules": {"HSE06": -2.15, "HISS": -2.32, "r²SCAN": -2.08}, "from HCl, giving off 1/2 H₂": {"HSE06": -1.17, "HISS": -1.3, "r²SCAN": -1.12}}, "effect on the gap of amorphous Al₂O₃": {"bare, it has a deep level in the gap; with the passivant, it has a deep level in the gap": ["HSE06", "HISS", "TASK", "r²SCAN"]}, "lowest_held_charges_as_the_Fermi_level_rises_through_that_gap": {"bare": {"HSE06": ["+2", "0"], "HISS": ["+2", "0"], "TASK": ["+2", "0"], "r²SCAN": ["+2", "0"]}, "passivated": {"HSE06": ["+1", "−1"], "HISS": ["+1", "−1"], "TASK": ["+1", "−1"], "r²SCAN": ["+1", "−1"]}}, "charge_transition_levels_eV": {"bare": {"+2/+1, which are never the lowest together in HSE06": {"HSE06": 3.28, "HISS": 3.98, "TASK": 2.38, "r²SCAN": 2.3}, "+2/0": {"HSE06": 2.65, "HISS": 3.36, "TASK": 1.93, "r²SCAN": 1.78}, "+1/0, which are never the lowest together in HSE06": {"HSE06": 2.03, "HISS": 2.73, "TASK": 1.49, "r²SCAN": 1.26}}, "passivated": {"+1/0, which are never the lowest together in HSE06": {"HSE06": 4.76, "HISS": 5.6, "TASK": 3.95, "r²SCAN": 3.77}, "+1/−1": {"HSE06": 3.99, "HISS": 4.74, "TASK": 3.39, "r²SCAN": 3.11}, "0/−1, which are never the lowest together in HSE06": {"HSE06": 3.23, "HISS": 3.89, "TASK": 2.84, "r²SCAN": 2.46}}}, "agreement_of_the_functionals": {"spread_of_the_binding_energy_at_mid-gap": "0.14 eV, or 4% of HSE06's binding energy", "all_give_the_reaction_with_the_elements_one_sign": true}, "bare_at_mid-gap_in_HSE06": [{"charge": "0", "net_spin_moment_mu_B": 0, "atoms": [{"atom": "Si132", "bonds_angstrom": {"O110": 1.629, "O65": 1.64, "O208": 1.709, "Al38": 2.388}, "bond_angles_degrees": [93.9, 95.7, 102.0, 107.7, 107.9, 145.6], "iao_charge": 1.26, "iao_charge_in_the_clean_stack": 1.76}, {"atom": "Al38", "bonds_angstrom": {"O96": 1.769, "O98": 1.769, "O70": 1.776, "Si132": 2.388}, "bond_angles_degrees": [90.7, 92.7, 99.0, 102.4, 119.8, 154.8], "iao_charge": 0.99, "iao_charge_in_the_clean_stack": 1.34}], "distances_across_the_defect_angstrom": {"Si132–Al38": 2.39}, "largest_move_of_a_host_atom_angstrom": {"within 5 Å": 0.17, "beyond": 0.15}, "localised_orbitals": [{"eV": 1.46, "spin": "both", "filling": 1.0, "share_on_the_near_atoms": 0.94, "largest_shares": {"Si132": 0.34, "Al38": 0.23, "O110": 0.13, "O208": 0.09}}], "included_correction_for_periodic_images_eV": 0.0}], "higher_forms_with_the_passivant": {"charge +1": {"r²SCAN": [{"eV_higher": 0.53, "net_spin_moment_mu_B": 0, "new_bonds_angstrom": {"Al11–O121": 2.05, "Al32–O118": 1.98, "Al38–O81": 1.92, "Si132–Cl236": 2.06}}, {"eV_higher": 0.57, "net_spin_moment_mu_B": 0, "new_bonds_angstrom": {"Al38–Cl236": 2.13, "O54–Si132": 1.79}}]}, "charge 0": {"r²SCAN": [{"eV_higher": 0.5, "net_spin_moment_mu_B": 1, "new_bonds_angstrom": {"Al5–O89": 2.2, "Al38–Cl236": 2.25, "Si132–Cl236": 2.08}}, {"eV_higher": 0.94, "net_spin_moment_mu_B": 1, "new_bonds_angstrom": {"Al38–Cl236": 2.1}}]}}, "run_times": ["r²SCAN relaxation in our DFT code, 33 runs (234 to 235 atoms): 40 to 757 s each on 16 vCPUs (AMD EPYC, Intel Xeon, Intel Xeon 6975P-C).", "search of the defect's forms with the learned potential PET-MAD, 4 runs (234 to 235 atoms): 145 to 331 s each on 16 vCPUs (AMD EPYC, Intel Xeon).", "r²SCAN single point with a search for lower states in our DFT code, 8 runs (234 to 235 atoms): 67 to 268 s each on 16 vCPUs (AMD EPYC, Intel Xeon, Intel Xeon 6975P-C).", "r²SCAN rough single points on the proposed forms in our DFT code, 9 runs (234 to 235 atoms): 28 to 150 s each on 16 vCPUs (AMD EPYC, Intel Xeon).", "relaxations with a learned potential, and not DFT, 11 runs (234 to 235 atoms): 7 to 16 s each on one shared H100.", "HSE06 relaxation in our DFT code (235 atoms): 16 s on one H200.", "HSE06 single point with a search for lower states in our DFT code (235 atoms): 25 s on one H200.", "HSE06 relaxation in our DFT code, 5 runs (234 atoms): 154 to 717 s each on 16 vCPUs (AMD EPYC, Intel Xeon).", "HSE06 single point with a search for lower states in our DFT code, 6 runs (234 to 235 atoms): 735 to 1,804 s each on 16 vCPUs (AMD EPYC, Intel Xeon).", "HISS single point with a search for lower states in our DFT code, 6 runs (234 to 235 atoms): 636 to 1,978 s each on 16 vCPUs (AMD EPYC, Intel Xeon).", "HISS single point with a search for lower states in our DFT code (235 atoms): 36 s on one H200.", "TASK single point with a search for lower states in our DFT code, 7 runs (234 to 235 atoms): 71 to 247 s each on 16 vCPUs (AMD EPYC, Intel Xeon).", "HSE06 relaxation in our DFT code, 3 runs (235 atoms): 13 to 20 s each on one H100."]}